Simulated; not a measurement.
{"formula": "Fe3NiPt2", "space_group": "C2/m", "property": "magnetic ground state among collinear orders", "method": {"name": "r²SCAN", "program": "dft", "known_error": "On metals of V to Ni other than oxides and halides in our tests, it told rightly whether a magnet has a net moment or is an antiferromagnet in 82 of 96, made strong magnets' net moments 14% too large on average, and gave moments to 13 of 22 that have no magnetic order. Its competing phases and elements may have used any of our builds. Put on one zero, their energies agreed within 0.13 meV per atom in nine of ten, but about one magnetic run in fifty ended in another state."}, "notes": ["The moments are spins alone, and a site's is that within a sphere whose radius is about 0.4 of its atom's shortest bond.", "A label such as Fe1 counts that element's sites, in the structure's order.", "The values with spin–orbit coupling rest on a further run, with no atom moved and the spins started along c. All the others leave it out.", "Moments that are too large can reverse the polarisation's sign, as they do in iron.", "r²SCAN puts the magnetic metals Cr, Fe and Co too low in energy beside many of their compounds, so one that has been made can seem unstable, most of all where that element is among its competing phases.", "In our tests r²SCAN made most magnetic metals' net moments too large, a few by over half. A weak moment can be several times too large, and even a large one may not be real."], "caution": "Some of these results are doubtful; see the notes after them.", "values": {"magnetic_order": "ferromagnetic", "kind_of_order_is_decided_in_this_method": true, "net_moment_μB_per_formula_unit": 10.48, "magnetisation_T": 1.55, "site_moments_μB": {"Fe1": 3.08, "Fe2": 3.17, "Ni": 0.85, "Pt": 0.35}, "spin_polarisation_at_fermi_level_percent": -48, "with_spin_orbit": {"sizes_of_spin_moments_μB": {"Fe": 3.14, "Ni": 0.85, "Pt": 0.36}, "net_spin_moment_μB_per_formula_unit": 10.5}, "without_it_on_the_same_k_points": {"sizes_of_spin_moments_μB": {"Fe": 3.14, "Ni": 0.85, "Pt": 0.37}, "net_spin_moment_μB_per_formula_unit": 10.53}, "list_of_orders": [{"order": "parallel spins", "energy_meV_per_magnetic_atom": 0}, {"order": "spins opposed in none of the Fe1–Fe2 pairs at 2.53 Å, none of the Fe1–Fe1 pairs at 2.68 Å, all of the Fe2–Fe2 pairs at 2.95 Å and none of the Fe1–Fe2 pairs at 3.65 Å", "energy_meV_per_magnetic_atom": 41}, {"order": "spins opposed in none of the Fe1–Fe2 pairs at 2.53 Å, none of the Fe1–Fe1 pairs at 2.68 Å, none of the Fe2–Fe2 pairs at 2.95 Å and half of the Fe1–Fe2 pairs at 3.65 Å", "energy_meV_per_magnetic_atom": 57}, {"order": "spins opposed in all of the Fe1–Fe2 pairs at 2.53 Å, none of the Fe1–Fe1 pairs at 2.68 Å, all of the Fe2–Fe2 pairs at 2.95 Å and none of the Fe1–Fe2 pairs at 3.65 Å", "energy_meV_per_magnetic_atom": 162}]}, "structure": {"cell": {"a": 13.065, "b": 2.682, "c": 4.527, "beta": 94.79}, "sites": [["Fe", "2a", 0, 0, 0], ["Fe", "4i", 0.1564, 0, 0.3683], ["Ni", "2d", 0, 0.5, 0.5], ["Pt", "4i", 0.337, 0, 0.1347]], "relaxed_in": "r²SCAN", "starting_structure": "a calculated one from the Alexandria database"}, "ground_state": {"method": "r²SCAN", "program": "dft", "energy_above_hull_meV_per_atom": 82}, "notes_on_the_results": {"notes": ["By their coarse meshes of k-points, the list's energies can be several meV off.", "The polarisation is averaged over about 0.1 eV, and is negative since it favours the minority spin.", "This is the lowest state found from 16 collinear starts. The list's distances and energies, per Fe or Ni atom, are from rougher runs with fewer k-points, on the structure relaxed from parallel spins. With the two compared states relaxed and with the full k-points, the best other state lies 41 meV per Fe or Ni atom higher. The list leaves out further states, from +112 up."]}}